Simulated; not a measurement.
{"series": "Scattering at the faces of Rh (fcc), with a thin quenched layer of SiC", "what_changes": "the face", "about": "These values are gathered from the members' own records, and the series may have further members that aren't given here. A pair of members is compared in the methods that have both. The methods disagree on it if two put it in opposite orders, each by more than any stated margin, and it's otherwise too close to tell if one is within that margin. Signs are counted likewise. A percentage is null where the mean size is within the margin. Agreement between methods doesn't show that they're right.", "quantities": [{"quantity": "drift_lost", "methods_and_checks": ["Plane-wave PAW DFT in the DFT code gave the probabilities with which the face reflects each Bloch state at the Fermi level of a half-infinite crystal into each other one. Boltzmann's equation then gave what that costs a current along the face, with the crystal's own band velocities and one mean free path for all states. Nothing is fitted. Structures were relaxed in r²SCAN (with rVV10 under a sheet), in cells about 1 nm wide, but for steps and ordered layers. A learned potential first relaxed any defects and roughness, and annealed or melted any cover that was laid at random, which may have ordered. All methods share those structures. Faces and their endings were chosen by their geometry, and not by their energies. drift_lost is 0 for a face that keeps every electron's velocity along it, and 1 for a diffuse one, and it passes 1 where electrons are turned back. One minus it is the specularity that gives a thick film the same resistivity under Fuchs' boundary condition on this crystal's own Fermi surface. That isn't the one that the free-electron formula would fit, nor the share that keeps its wavevector. The added resistivity times the thickness is for one such face on a film that is much thicker than the mean free path, and doesn't depend on that path. Both are means over the current's directions in the face, unless one is named. A point defect's cross-section is the rise in drift_lost over the flat bare face's, times the area for each defect. The atoms are frozen. Left out are roughness on scales beyond the cell, any conduction by surface states or by a covering layer itself, collisions while an electron lingers at the face, and a thin film's own quantised bands. This method missed its lab check. The main method differed from 14 measured rises in resistivity of thin single-crystal films, of 6 elemental metals, by a factor of 1.8 on average (all too low), with a guessed roughness or cover and the other face diffuse. In the one magnet it was over fourfold too low. It differed from 12 measured effects of covering or roughening a face by a factor of 2.0 on average, and on differences between one metal's covers did hardly better than predicting none. Nearly all of those measurements are from one laboratory. No compound has a firm check. Earlier calculations of scattering at faces missed too. For adsorbates in eight small cells, a cutoff of 570 eV, a thicker slab and a denser self-consistent mesh each moved drift_lost by at most 1.5%, four times the summed k-points by at most 3% (but one bare face's by 7%), and a deeper and finer relaxation by at most 6%. Cells 1.5 times as wide moved it by at most 3% for four rough faces and by +13% for an oxidised one, and raised four lone adsorbates' cross-sections by 0 to 23%. A smearing of 0.2 eV can itself change a face's reflections. Quantum wave packets, in tight-binding models fitted to DFT, were run on wide unrelaxed films 4 to 10 nm thick, with a lifetime of 15 fs. Their rise over the bulk's resistivity was the following multiple of this model's for the same finite film: 1.07 to 1.4 for rough Cu(111) and Cu(100), 1.4 to 1.6 for rough Rh(111), 1.6 to 2.4 for rough Mo(100), 0.8 to 0.9 for flat Cu(111), 1.2 to 1.3 for flat Rh(111), and 1.6 to 1.9 for flat Mo(100). On flat Cu(100) they gave a rise of 2 to 4%, where this model gives under 0.5%."], "members": [{"member": "Rh(111)", "note": "Its two samples' drift_lost differs by 0.07.", "r²SCAN": 0.861, "PBEsol": 0.865, "LAK": 0.873}, {"member": "Rh(100)", "note": "Sample 1 of the layer is at least partly crystalline: in its most ordered slice of 16 heavy atoms, the strongest Bragg peak off the normal is 0.79 of the way from that of random places to a lattice's. Sample 2 of the layer is at least partly crystalline: in its most ordered slice of 16 heavy atoms, the strongest Bragg peak off the normal is 0.76 of the way from that of random places to a lattice's.", "r²SCAN": 0.618, "PBEsol": 0.613, "LAK": 0.627}], "agreement": {"margin": 0.02, "all methods": {"on_each_member's_sign": {"agree": 2, "disagree": 0}, "on_each_pair's_order": {"agree": 1, "disagree": 0}}, "PBEsol against r²SCAN": {"on_each_member's_sign": {"agree": 2, "disagree": 0}, "on_each_pair's_order": {"agree": 1, "disagree": 0}, "mean_difference": -0.0005, "mean_absolute_difference_as_percent_of_the_mean_size": 0.6, "mean_absolute_difference_in_changes_between_members_as_percent_of_their_mean_size": 3.7}, "LAK against r²SCAN": {"on_each_member's_sign": {"agree": 2, "disagree": 0}, "on_each_pair's_order": {"agree": 1, "disagree": 0}, "mean_difference": 0.0105, "mean_absolute_difference_as_percent_of_the_mean_size": 1.4, "mean_absolute_difference_in_changes_between_members_as_percent_of_their_mean_size": 1.2}}}, {"quantity": "one face's added resistivity times the film's thickness, in µΩ cm nm", "methods_and_checks": ["Plane-wave PAW DFT in the DFT code gave the probabilities with which the face reflects each Bloch state at the Fermi level of a half-infinite crystal into each other one. Boltzmann's equation then gave what that costs a current along the face, with the crystal's own band velocities and one mean free path for all states. Nothing is fitted. Structures were relaxed in r²SCAN (with rVV10 under a sheet), in cells about 1 nm wide, but for steps and ordered layers. A learned potential first relaxed any defects and roughness, and annealed or melted any cover that was laid at random, which may have ordered. All methods share those structures. Faces and their endings were chosen by their geometry, and not by their energies. drift_lost is 0 for a face that keeps every electron's velocity along it, and 1 for a diffuse one, and it passes 1 where electrons are turned back. One minus it is the specularity that gives a thick film the same resistivity under Fuchs' boundary condition on this crystal's own Fermi surface. That isn't the one that the free-electron formula would fit, nor the share that keeps its wavevector. The added resistivity times the thickness is for one such face on a film that is much thicker than the mean free path, and doesn't depend on that path. Both are means over the current's directions in the face, unless one is named. A point defect's cross-section is the rise in drift_lost over the flat bare face's, times the area for each defect. The atoms are frozen. Left out are roughness on scales beyond the cell, any conduction by surface states or by a covering layer itself, collisions while an electron lingers at the face, and a thin film's own quantised bands. This method missed its lab check. The main method differed from 14 measured rises in resistivity of thin single-crystal films, of 6 elemental metals, by a factor of 1.8 on average (all too low), with a guessed roughness or cover and the other face diffuse. In the one magnet it was over fourfold too low. It differed from 12 measured effects of covering or roughening a face by a factor of 2.0 on average, and on differences between one metal's covers did hardly better than predicting none. Nearly all of those measurements are from one laboratory. No compound has a firm check. Earlier calculations of scattering at faces missed too. For adsorbates in eight small cells, a cutoff of 570 eV, a thicker slab and a denser self-consistent mesh each moved drift_lost by at most 1.5%, four times the summed k-points by at most 3% (but one bare face's by 7%), and a deeper and finer relaxation by at most 6%. Cells 1.5 times as wide moved it by at most 3% for four rough faces and by +13% for an oxidised one, and raised four lone adsorbates' cross-sections by 0 to 23%. A smearing of 0.2 eV can itself change a face's reflections. Quantum wave packets, in tight-binding models fitted to DFT, were run on wide unrelaxed films 4 to 10 nm thick, with a lifetime of 15 fs. Their rise over the bulk's resistivity was the following multiple of this model's for the same finite film: 1.07 to 1.4 for rough Cu(111) and Cu(100), 1.4 to 1.6 for rough Rh(111), 1.6 to 2.4 for rough Mo(100), 0.8 to 0.9 for flat Cu(111), 1.2 to 1.3 for flat Rh(111), and 1.6 to 1.9 for flat Mo(100). On flat Cu(100) they gave a rise of 2 to 4%, where this model gives under 0.5%."], "members": [{"member": "Rh(111)", "note": "Its two samples' drift_lost differs by 0.07.", "r²SCAN": 4.46, "PBEsol": 4.52, "LAK": 4.52}, {"member": "Rh(100)", "note": "Sample 1 of the layer is at least partly crystalline: in its most ordered slice of 16 heavy atoms, the strongest Bragg peak off the normal is 0.79 of the way from that of random places to a lattice's. Sample 2 of the layer is at least partly crystalline: in its most ordered slice of 16 heavy atoms, the strongest Bragg peak off the normal is 0.76 of the way from that of random places to a lattice's.", "r²SCAN": 4.12, "PBEsol": 4.11, "LAK": 4.14}], "agreement": {"margin": 0.3, "all methods": {"on_each_member's_sign": {"agree": 2, "disagree": 0}, "on_each_pair's_order": {"agree": 1, "disagree": 0}}, "PBEsol against r²SCAN": {"on_each_member's_sign": {"agree": 2, "disagree": 0}, "on_each_pair's_order": {"agree": 1, "disagree": 0}, "mean_difference": 0.025, "mean_absolute_difference_as_percent_of_the_mean_size": 0.8, "mean_absolute_difference_in_changes_between_members_as_percent_of_their_mean_size": 20.6}, "LAK against r²SCAN": {"on_each_member's_sign": {"agree": 2, "disagree": 0}, "on_each_pair's_order": {"agree": 1, "disagree": 0}, "mean_difference": 0.04, "mean_absolute_difference_as_percent_of_the_mean_size": 0.9, "mean_absolute_difference_in_changes_between_members_as_percent_of_their_mean_size": 11.8}}}]}